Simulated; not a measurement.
{"formula": "TlBr", "space_group": "Cmcm", "property": "refractive index and optical absorption", "method": {"name": "r²SCAN+rVV10 by independent particles, moved to HSE06's gap, without excitons, local fields, phonons or spin–orbit coupling", "program": "dft", "known_error": "In our tests on 54 crystals with direct gaps over 1.2 eV, it missed the refractive index measured below the gap by 3% on average, while Abbe numbers were about a quarter too high, and absorption near the edge was often only half the measured."}, "notes": ["Local fields would lower the index and the absorption most for light polarised perpendicular to its layers. In our tests on four layered semiconductors, that index less the one within the layers was 0.2 to 0.6 too high, so a large birefringence may be half the real one, and a small one many times too small or of the wrong sign. If p, d or f levels of Tl form a band edge, spin–orbit coupling mixes them, which can shrink the spread between polarisations.", "The onsets share the error of HSE06's gap. In our tests on ten halides of Tl or Pb, HSE06 without spin–orbit coupling missed the measured gap by 0.3 eV on average, either way.", "In our tests on five halides of Tl or Pb, HSE06's gap with the coupling was 0.4 to 1.0 eV narrower than the measured one.", "Coordinates of k are in the reciprocal axes of the conventional cell.", "The remaining notes are on the crystal's structure and ground state.", "A real form can lie above another if it is made at high pressure or temperature. DFT can also misrank two forms, as r²SCAN puts rutile above anatase, and hcp Co above bcc.", "Without spin–orbit coupling, the gap in r²SCAN+rVV10 of a halide of Tl or Pb is typically about 10% too narrow.", "With spin–orbit coupling a gap in r²SCAN+rVV10 is usually too narrow, so it needn't be nearer the real one than the gap without."], "caution": "Some of these results are doubtful; see the notes after them.", "structure": {"cell": {"a": 4.31, "b": 12.223, "c": 4.963}, "sites": [["Tl", "4c", 0, 0.1081, 0.25], ["Br", "4c", 0, 0.3628, 0.25]], "relaxed_in": "r²SCAN+rVV10", "starting_structure": "a calculated one from the Materials Project"}, "values": {"refractive_index_at_long_wavelengths": 2.34, "electronic_permittivity": 5.49, "refractive_index_at_589_nm": 2.51, "refractive_index_at_589_nm_by_polarisation": {"along a": 2.42, "along b": 2.51, "along c": 2.58}, "birefringence_at_long_wavelengths": 0.117, "birefringence_at_589_nm": 0.161, "abbe_number": null, "onset_of_direct_absorption_at_1_per_μm_eV": 2.76, "onset_above_band_gap_eV": 0.08, "onset_of_direct_absorption_at_10_per_μm_eV": 3.56, "direct_absorption_at_589_nm_per_μm": 0, "efficiency_of_an_ideal_solar_cell_0.5_μm_thick_by_direct_absorption_percent": 7.4}, "measured": ["Measured on TlBr (Pm-3m): electronic permittivity 5.4 (from n squared).", "Measured on TlBr (Pm-3m): electronic permittivity 5.64 (low temperature).", "Measured on TlBr (CsCl type, Pm-3m): electronic permittivity 5.41.", "Measured on TlBr (Pm-3m): refractive index 2.418 (at 589 nm).", "Measured on TlBr (cubic, Pm-3m): refractive index 2.339 (at 10000 nm).", "Measured on TlBr (cubic, Pm-3m): refractive index 2.418 (at 589 nm).", "Measured on TlBr (Pm-3m): refractive index 2.271 (high-frequency electronic limit, n infinity).", "Measured on TlBr (Pm-3m): refractive index 2.271 (n_infinity, electronic long-wavelength limit).", "Measured on TlBr (Pm-3m): refractive index 2.37.", "Measured on TlBr (Pm-3m): refractive index 2.35 (at 5000 nm)."], "ground_state": {"method": "r²SCAN+rVV10", "program": "dft", "energy_above_hull_meV_per_atom": 9, "magnetic_order": "none"}, "notes_on_the_results": {"notes": ["Every transition is moved up by 0.30 eV, which makes the least direct gap 2.69 eV, as in HSE06. That is also its band gap.", "The transition across r²SCAN+rVV10's least direct gap, at a point near k = (0, 1, 0.4), is allowed: its Kane energy 2|p|²/m is 2.15 eV, as a mean over polarisations (0.00 along a, 0.00 along b and 6.4 along c).", "Some polarisation reaches 1 per μm at 2.70 eV, and at 3.12 eV all of them do, a spread of 0.42 eV. By axis, it is first reached at 3.12 eV along a, 3.03 eV along b and 2.70 eV along c.", "Up to 10 eV, the mean ε₂, smoothed, has peaks of 10 at 4.9 eV and 9.3 at 6.0 eV.", "The mean index rises by 0.1533 from 656 to 486 nm, for an Abbe number of 9.8, which doesn't count, since the crystal absorbs at or near those wavelengths.", "Sunlight (AM1.5G) offers 4.1 mA/cm² above the band gap of 2.69 eV, of which a film 500 nm thick on a mirror, with no reflection at its front, absorbs 3.4. With only the radiative loss of a perfect absorber with that gap, a film's efficiency would be 7.4%.", "Spin–orbit coupling, which is left out, narrows the least direct gap by 0.21 eV, and may move the onsets by as much.", "The remaining notes are on the crystal's structure and ground state.", "The crystal lies 9 meV per atom above another structure of this formula, a measured one (COD 9008825) in space group Pm-3m."]}, "run_times": {"this_property": ["HSE06 single point with band energies (4 atoms, 72 k-points, bands at 6 k-points): 9 s on 16 vCPUs (AMD EPYC).", "r²SCAN+rVV10 single point with independent-particle optics, 2 runs (4 atoms, 144 k-points): 10 s (1 k-point for the optics, 9 empty bands) and 52 s (24 empty bands) on 4 vCPUs (AMD EPYC).", "Together these used 6.5 vCPU-minutes."]}}